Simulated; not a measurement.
{"formula": "La8RuSn2", "space_group": "C2/m", "property": "Mössbauer parameters", "of": {"nucleus": "99Ru"}, "method": {"name": "r²SCAN", "program": "dft", "known_error": "In our tests its isomer shifts missed 11 measured ones by 0.06 mm/s on average, of a range of 1.9."}, "notes": ["The parameters are for atoms at rest. Velocities are for the γ ray of 89.4 keV. The coupling is eQVzz, for the excited level's tabulated quadrupole moment Q of +231 mb (Stone, IAEA, INDC(NDS)-0833, 2021).", "The isomer shift is against Ru metal, from the density at the nucleus by a straight line that is fitted to the measured shifts of 11 sites. Four of those are complex ions, which we calculated in salts of our own choice. We haven't compared this nucleus's calculated couplings with measured ones.", "Spin–orbit coupling is left out, which can move the gradients at and beside Sn. In our tests it moved some heavy elements' by next to nothing, and Bi's in Bi₂Se₃ by over half.", "Where the asymmetry is near 1, the signs and Vzz's axis say little."], "structure": {"cell": {"a": 18.651, "b": 5.704, "c": 6.984, "beta": 111.4}, "sites": [["La", "4i", 0.093, 0, 0.3948], ["La", "4i", 0.1415, 0, 0.9116], ["La", "4i", 0.2874, 0, 0.7598], ["La", "4i", 0.5002, 0, 0.7766], ["Ru", "2a", 0, 0, 0], ["Sn", "4i", 0.3239, 0, 0.3131]], "relaxed_in": "r²SCAN", "starting_structure": "a calculated one from the Alexandria database"}, "values": {"sites": {"Ru": {"isomer_shift_mm_per_s": 0.11, "quadrupole_coupling_mm_per_s": 1.01, "Vzz_1e21_V_per_m2": 13.0, "asymmetry": 0.98}}}, "ground_state": {"method": "r²SCAN", "program": "dft", "energy_above_hull_meV_per_atom": 58, "magnetic_order": "none"}, "notes_on_the_results": {"notes": ["At Ru the asymmetry is so near 1 that the quadrupole coupling and Vzz have no sign.", "By Löwdin's projections, Ru's d orbitals hold 7.41 electrons, and dxy + dx²−y² − (dxz + dyz)/2 − dz² is +0.05, with z along the axis of Vzz. These counts move charge from anions to cations, so they compare only between sites with like neighbours, and to about 0.03 electron. A positive imbalance makes Vzz more positive, but uneven p orbitals, which aren't counted, often outweigh it."]}, "run_times": {"this_property": ["r²SCAN single point with electric field gradients, 2 runs (11 atoms): 16 s (243 k-points) and 33 s (540 k-points) on 16 vCPUs (Intel Xeon).", "r²SCAN single point (11 atoms, 243 k-points): 10 s on 16 vCPUs (AMD EPYC).", "Together these used 16 vCPU-minutes."]}}